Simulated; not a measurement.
{"formula": "SrAl2Si2", "space_group": "P-3m1", "property": "vacancy", "of": {"defect": "Sr vacancy", "charge": 0}, "method": {"name": "r²SCAN supercell, relaxed in a fixed cell", "program": "dft", "known_error": "In 25 pure metals the vacancy's energy was 0.3 eV from the measured one on average and up to 1.1 eV off; no alloy or metallic compound was checked, and of magnetic compounds only two oxides, whose O vacancies were 0.3 and 0.9 eV too high."}, "notes": ["It is in a supercell of 50 atoms that repeats every 10.4 Å.", "Its cell was run without spin, so no moment was looked for. The defect shifts the Fermi level of so small a cell, so the energy can lie 0.5 eV above a lone defect's.", "In the compound the chemical potential of Sr is at most its element's, and wherever it is lower, the vacancy costs less by as much."], "caution": "The crystal's structure or ground state is in some doubt; see the notes after the results.", "structure": {"cell": {"a": 4.191, "c": 7.443}, "sites": [["Sr", "1a", 0, 0, 0], ["Al", "2d", "1/3", "2/3", 0.3755], ["Si", "2d", "1/3", "2/3", 0.7226]], "relaxed_in": "r²SCAN", "starting_structure": "a calculated one from the Materials Project"}, "values": {"formation_energy_with_its_atom_put_in_its_element_eV": 3.59, "the_same_with_no_atom_moved_eV": 3.7, "element_as": "fcc Sr (space group Fm-3m, ferromagnetic in r²SCAN, unlike the real metal; the moments lower that metal by about 8 meV per Sr atom)", "change_of_net_moment_muB": null}, "ground_state": {"method": "r²SCAN", "program": "dft", "energy_above_hull_meV_per_atom": 0, "magnetic_order": "none"}, "notes_on_the_results": {"notes": ["Relaxing moves the nearest atoms: 6 Si by 0.01 Å inwards on average; 6 Al by 0.01 Å inwards.", "A learned potential (PET-OMat) gave DFT its first guess, and found no other low minimum by pushing the atoms around this vacancy.", "The remaining notes are on the crystal's structure and ground state.", "Learned potentials relaxed some other structures of this formula and put them higher, and DFT didn't calculate them, so one may still be lower."]}, "run_times": {"this_property": ["The learned potential PET-OMat, relaxations of a supercell with a vacancy (49 atoms, 1 defect position): 22 s on 16 vCPUs (Intel Xeon).", "r²SCAN relaxation in a fixed cell, 2 runs (18 k-points, 4 steps): 27 s (49 atoms) and 30 s (50 atoms) on 16 vCPUs (AMD EPYC).", "r²SCAN single point, 3 runs: from 16 s (49 atoms, 18 k-points) to 1.7 min (49 atoms, 150 k-points) on 16 vCPUs (AMD EPYC), summing to 2.2 min.", "r²SCAN single point (5 atoms, 180 k-points): 12 s on 4 vCPUs (AMD EPYC).", "Together these used 57 vCPU-minutes.", "Its runs, timed or not, include those on the perfect crystal, but not any shared ones behind its element's energy."]}}